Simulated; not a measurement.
{"formula": "RuZn3", "space_group": "Pm-3m", "property": "Mössbauer parameters", "of": {"nucleus": "99Ru"}, "method": {"name": "r²SCAN", "program": "dft", "known_error": "In our tests its isomer shifts missed 11 measured ones by 0.06 mm/s on average, of a range of 1.9."}, "notes": ["The parameters are for atoms at rest. Velocities are for the γ ray of 89.4 keV.", "The isomer shift is against Ru metal, from the density at the nucleus by a straight line that is fitted to the measured shifts of 11 sites. Four of those are complex ions, which we calculated in salts of our own choice."], "structure": {"cell": {"a": 3.766}, "sites": [["Ru", "1a", 0, 0, 0], ["Zn", "3c", 0, 0.5, 0.5]], "relaxed_in": "r²SCAN", "starting_structure": "a calculated one from the Open Quantum Materials Database"}, "values": {"sites": {"Ru": {"isomer_shift_mm_per_s": -0.74, "quadrupole_coupling_mm_per_s": 0}}}, "ground_state": {"method": "r²SCAN", "program": "dft", "energy_above_hull_meV_per_atom": 0, "magnetic_order": "none"}, "notes_on_the_results": {"notes": ["By Löwdin's projections, Ru's d orbitals hold 8.13 electrons. These counts move charge from anions to cations, so they compare only between sites with like neighbours, and to about 0.03 electron."]}, "run_times": {"this_property": ["r²SCAN single point with electric field gradients, 2 runs (4 atoms): 8 s (8,788 k-points) and 14 s (19,652 k-points) on 4 vCPUs (AMD EPYC).", "r²SCAN single point (4 atoms, 4,000 k-points): 5 s on 4 vCPUs (AMD EPYC).", "Together these used 1.8 vCPU-minutes."]}}